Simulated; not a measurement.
{"formula": "Y2CrAuC", "space_group": "P4/mmm", "property": "Bader charges", "method": {"name": "r²SCAN, with Bader's analysis of the density", "program": "our DFT code", "known_error": "In our tests on over 100 crystals, our DFT code's and VASP's mean charges of an element differed by 0.01 e in the median, and by about 0.3 e at most, in perchlorates, where our DFT code's match a calculation with all the electrons."}, "notes": ["A Bader charge is not an oxidation state: in a salt it's usually smaller, and in an alloy it also counts how the atoms share the space.", "Our own script averages the atoms' charges, and gives any maximum of the density on a bond between two like atoms of a non-metal or metalloid to those atoms.", "Electrons between the atoms, as in an electride, count as an atom's unless the density has a maximum there.", "The values leave out spin–orbit coupling.", "The remaining notes are on the crystal's structure and ground state.", "r²SCAN puts the magnetic metals Cr, Fe and Co too low in energy beside many of their compounds, so one that has been made can seem unstable, most of all where that element is among its competing phases.", "r²SCAN can give a metal moments that are too large, or that the real one lacks, and can choose the wrong order."], "values": {"mean_charges_e": {"Y": 1.76, "Cr": 0.5, "Au": -1.95, "C": -2.07}, "mean_basin_volumes_Å3": {"Y": 15.2, "Cr": 16.2, "Au": 34.1, "C": 15.7}}, "structure": {"cell": {"a": 4.99, "c": 3.877}, "sites": [["Y", "2e", 0, 0.5, 0.5], ["Cr", "1a", 0, 0, 0], ["Au", "1c", 0.5, 0.5, 0], ["C", "1b", 0, 0, 0.5]], "relaxed_in": "r²SCAN", "starting_structure": "a calculated one from the Alexandria database"}, "ground_state": {"method": "r²SCAN", "program": "our DFT code", "energy_above_hull_meV_per_atom": 32, "magnetic_order": "ferromagnetic"}, "run_times": {"this_property": ["Our DFT code, r²SCAN single point with Bader charges (5 atoms, 896 k-points, spin-polarised): 38 s on 4 vCPUs (AMD EPYC)."]}}